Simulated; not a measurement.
{"formula": "Lu2Ti2O7", "space_group": "Fd-3m", "property": "core-level binding energy in X-ray photoemission", "of": {"line": "Lu 4d5/2"}, "method": {"name": "HSE06 without the valence electrons' spin–orbit coupling, with a core electron taken out of one atom in a supercell of 88 atoms, and the valence electrons relaxed (ΔSCF)", "program": "dft", "known_error": "In our tests without moments, this calculation in HSE06 put 15 measured lines of elements past Ti too low by 0.4 to 2.8 eV, so only differences between one element's crystals should be set against measurements."}, "notes": ["The hole leaves the supercell charged. The DFT code adds 0.37 eV for its periodic images, with the electrons' permittivity of 5.5 that it gives in r²SCAN.", "Counted from the valence band's top, an energy tells as much of that top as of the atom's charge, and a spectrum that is counted from the Fermi level would lie higher.", "The energies are the calculation's own, with no measured line to set their scale. In the supercell, the DFT code's search for a lower state of the electrons was off. Satellites, vibrations and surfaces are left out.", "The remaining notes are on the crystal's structure and ground state.", "A real form can lie above another if it is made at high pressure or temperature. DFT can also misrank two forms, as r²SCAN puts rutile above anatase, and hcp Co above bcc.", "In a wide-gap oxide of Ti, V, Nb, Ta, Mo or W, the gap in r²SCAN is typically 0 to 15% below the measured edge of absorption, by our tests."], "values": {"binding_energy_from_the_valence_band_top_eV": 188.37, "counted_from": "the valence band's top"}, "structure": {"origin_choice": 2, "cell": {"a": 9.999}, "sites": [["Lu", "16c", 0, 0, 0], ["Ti", "16d", 0.5, 0.5, 0.5], ["O", "8a", 0.125, 0.125, 0.125], ["O", "48f", 0.4179, 0.125, 0.125]], "relaxed_in": "r²SCAN", "starting_structure": "a calculated one from the Materials Project"}, "ground_state": {"method": "r²SCAN", "program": "dft", "energy_above_hull_meV_per_atom": 19, "magnetic_order": "none"}, "notes_on_the_results": {"notes": ["The same calculation in plain r²SCAN gives 189.72 eV. Part of that difference is the core's own, and alike in all of the element's crystals.", "The remaining notes are on the crystal's structure and ground state.", "The crystal lies 19 meV per atom above another structure of this formula, one built by analogy with a form of Tb₂Ti₂O₇, in space group P2_1."]}, "run_times": {"this_property": ["HSE06 single point (22 atoms, 16 k-points): 11 s on 16 vCPUs (AMD EPYC).", "r²SCAN DFPT permittivity and Born charges with their ground state (22 atoms, 4×4×4 k-mesh, 4×4×4 k-mesh for the density and further k-points of its own for the field's response): 15 s on 16 vCPUs (AMD EPYC).", "pydefect, image-charge correction: 2 s on 4 vCPUs (AMD EPYC).", "HSE06 ΔSCF core-level binding energy from a ground state and a spin-polarised core-hole run (88 atoms, 4 k-points): 26 min on 16 vCPUs (AMD EPYC).", "r²SCAN single point (22 atoms, 16 k-points): 6 s on 4 vCPUs (AMD EPYC).", "r²SCAN ΔSCF core-level binding energy from a ground state and a spin-polarised core-hole run (88 atoms, 4 k-points): 70 s on 16 vCPUs (AMD EPYC).", "Together these used 7.4 vCPU-hours."]}}